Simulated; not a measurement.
{"formula": "Ba6Ru3O12Cl2", "space_group": "P-3m1", "property": "altermagnetism and spin splitting", "method": {"name": "r²SCAN", "program": "dft", "known_error": "Its classing of a given order agreed with a second analysis for all 137 antiferromagnets in our tests, so it is as sure as the calculated order and structure."}, "notes": ["These values belong to the calculated collinear order, which may well not be the real one, and another order would have others.", "The remaining notes are on the crystal's structure and ground state.", "r²SCAN can choose the wrong magnetic order, or give one to a crystal that really has none."], "caution": "The crystal's structure or ground state is in some doubt; see the notes after the results.", "values": {"is_altermagnet": false, "largest_spin_moment_within_a_sphere_μB": 1.37}, "structure": {"cell": {"a": 5.855, "c": 14.92}, "sites": [["Ba", "2d", "1/3", "2/3", 0.0781], ["Ba", "2d", "1/3", "2/3", 0.3612], ["Ba", "2d", "1/3", "2/3", 0.7874], ["Ru", "1a", 0, 0, 0], ["Ru", "2c", 0, 0, 0.1751], ["O", "6i", 0.1551, 0.8449, 0.9191], ["O", "6i", 0.1599, 0.8401, 0.238], ["Cl", "2d", "1/3", "2/3", 0.577]], "relaxed_in": "r²SCAN", "starting_structure": "a measured one from the Crystallography Open Database"}, "ground_state": {"method": "r²SCAN", "program": "dft", "energy_above_hull_meV_per_atom": 11, "magnetic_order": "antiferromagnetic"}, "notes_on_the_results": {"notes": ["In the calculated order, spins are opposed in half of the Ru1–Ru2 pairs at 2.61 Å. An element's sites are numbered as they come in the structure. The real crystal's pattern can be another.", "It isn't an altermagnet, since a translation takes one spin's atoms to the other's, which makes the two spins' bands the same at every k-point. None of the orders that were searched is one.", "The remaining notes are on the crystal's structure and ground state.", "In its magnetic order, a distortion shifts atoms by up to 0.04 Å, which is averaged out in the structure that is given.", "Without a U, the gap in r²SCAN of a compound with moments on an open d shell can be several times too narrow.", "The ground state leaves out spin–orbit coupling, which is strong on Ru, and can change or remove the moments, and with them the order and any gap."]}}